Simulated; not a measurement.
{"formula": "Na2CoS2", "space_group": "Ibam", "property": "effective masses", "method": {"name": "r²SCAN without spin–orbit coupling or phonons, as the bare bands' conductivity masses, averaged over each edge's carriers at 300 K", "program": "The DFT code and BoltzTraP2 26.3.1", "known_error": "We have no test on magnets or on bands as narrow as its electrons', whose masses depend strongly on the functional, and whose real carriers often hop as small polarons."}, "notes": ["A carrier's mass is the harmonic mean over directions.", "The distance to the next band is the least at one k-point, among the states within 0.1 eV of the edge.", "The moments are held in their order, which a real crystal may have lost at 300 K. Another order, even of nearly the same energy, can halve or double a heavy mass.", "Values are capped at 50 mₑ. A heavier mass is only rough, and the interpolation's noise can make it far too light.", "Coordinates of k are in the reciprocal axes of the conventional cell.", "The remaining notes are on the crystal's structure and ground state.", "r²SCAN can choose the wrong magnetic order, or give one to a crystal that really has none."], "caution": "Some of these results are doubtful; see the notes after them.", "structure": {"cell": {"a": 6.284, "b": 11.207, "c": 5.743}, "sites": [["Na", "8j", 0.1557, 0.3563, 0], ["Co", "4a", 0, 0, 0.25], ["S", "8j", 0.2079, 0.1096, 0]], "relaxed_in": "r²SCAN", "starting_structure": "a calculated one from the Materials Project"}, "values": {"electron_mass_mₑ": 6.1, "electron_masses_by_direction_mₑ": {"along c": 4.0, "along a": 4.6, "along b": 32}, "electron_density_of_states_mass_mₑ": 14, "effective_density_of_conduction_states_at_300_K_per_cm3": 1.4e+21, "conduction_bottom_at": "near k = (0.43, 0.07, 0)", "distance_to_the_next_conduction_band_of_its_spin_eV": 0.0, "hole_mass_mₑ": 2.3, "hole_masses_by_direction_mₑ": {"along c": 1.1, "along a": 2.3, "along b": "over 50"}, "hole_density_of_states_mass_mₑ": 4.9, "effective_density_of_valence_states_at_300_K_per_cm3": 2.8e+20, "valence_top_at": "zone-boundary point k = (0.5, 0.5, 0.5)", "distance_to_the_next_valence_band_of_its_spin_eV": 0.17}, "ground_state": {"method": "r²SCAN", "program": "dft", "energy_above_hull_meV_per_atom": 1, "magnetic_order": "antiferromagnetic"}, "notes_on_the_results": {"notes": ["Holes, whose edge lies at the zone-boundary point k = (0.5, 0.5, 0.5): 1.14 mₑ along c, 2.34 along a and 500 along b, with a harmonic mean of 2.30. Their density-of-states mass, with all bands and valleys, is 4.94 mₑ. At the edge's own wavevector, the next band of its spin lies 0.28 eV lower. Among the states within 0.1 eV of the edge, that vertical distance falls to about 0.17 eV.", "HSE06 puts the conduction bottom at zone-boundary point k = (0, 1, 0), so the electrons' masses may differ from these.", "HSE06 puts the valence top at zone-boundary point k = (0.5, 0, 0.5), so the holes' masses may differ from these.", "The gap of these bands, 1.35 eV, is well under HSE06's, 3.20, but HSE06 can overstate the gaps of such compounds, so either may be the nearer.", "The remaining notes are on the crystal's structure and ground state.", "Without a U, the gap in r²SCAN of a compound with moments on an open d shell can be several times too narrow."]}, "run_times": {"this_property": ["r²SCAN single point with band energies, 5 runs (10 atoms, 200 k-points, spin-polarised): from 17 s (bands at 48 k-points) to 42 s (bands at 320 k-points) on 16 vCPUs (AMD EPYC), summing to 2.9 min.", "r²SCAN single point with band energies (10 atoms, 200 k-points, bands at 1 k-point, spin-polarised): 29 s on 4 vCPUs (AMD EPYC).", "BoltzTraP2, band interpolation and Boltzmann transport (10 atoms, 10 bands, 553 irreducible k-points): 9 s on 4 vCPUs (AMD EPYC).", "Together these used 49 vCPU-minutes."]}}